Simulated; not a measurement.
{"formula": "Y2Ag2Te3Se", "space_group": "Cm", "property": "lattice thermal conductivity", "of": {"temperature_K": 300}, "method": {"name": "the phonons' Boltzmann equation with three-phonon, four-phonon and isotope scattering, and wave-like tunnelling between branches, on forces from r²SCAN+rVV10", "program": "The DFT code, phono3py 4.13 and FourPhonon 1.3, with our own scripts for the force constants", "known_error": "In our test of r²SCAN near 300 K on 7 crystals with such strongly damped phonons, it was typically a factor of 1.4 from the measured value, and mostly too low."}, "notes": ["Te and Se are ordered here on sites with like surroundings, over which a real sample may mix them at random. The conductivity is the ordered model's. Scattering by disorder is left out, so the disordered alloy's may be several times lower, above all where it mixes unlike masses.", "The conductivity is a mean over directions, for the perfect lattice as it is at 0 K, whether or not that survives to this temperature.", "The force constants were fitted to the forces in 178 randomly displaced supercells, with Born charges found by perturbation theory with r²SCAN.", "The strongest bonds set the cubic forces' share, which says little of a loosely held atom.", "The carriers' medians are weighted by the heat that each mode carries, and that of the free path needn't be the product of the other two. These medians follow whichever modes still carry the heat, so more scattering can raise them.", "Branches are counted from the lowest at each wavevector.", "The phonons' mesh has 1,274 wavevectors, and a listed mode's share of the heat is that of all its equivalent wavevectors together. The modes nearest Γ also stand for the longer waves that the mesh misses, so their shares, and those of the lowest frequencies, depend on the mesh. The four-phonon rates are sampled at random, so the lifetime and share of a mode that is scattered mostly that way can be far off.", "Tunnelling between branches is in the conductivity, and is left out of the shares of the heat and of the medians.", "An element's sites are numbered in the order in which the structure lists them.", "Wavevectors q are in the reciprocal axes of the conventional cell.", "The values leave out spin–orbit coupling.", "The remaining notes are on the crystal's structure and ground state.", "r²SCAN+rVV10 puts Cu's and Ag's filled d levels too high, so such a compound's gap is typically 0.6 to 1.1 eV too narrow, and can close."], "caution": "Some of these results are doubtful; see the notes after them.", "values": {"conductivity_W_per_m_K": 0.83, "conductivity_by_axis_W_per_m_K": {"a": 0.87, "b": 0.82, "c": 0.78}, "isotopically_pure_conductivity_W_per_m_K": 0.83, "conductivity_in_100_nm_grains_W_per_m_K": 0.65, "conductivity_by_axis_within_one_100_nm_grain_W_per_m_K": {"a": 0.71, "b": 0.68, "c": 0.58}, "frequency_below_which_heat_is_carried_in_100_nm_grains_cm-1": {"50%": 32, "90%": 150}, "percent_of_heat_by_the_lowest_three_branches_in_100_nm_grains": 56, "lattice_thermal_diffusivity_mm2_per_s": 0.57, "isochoric_heat_capacity_MJ_per_m3_K": 1.44, "heat_carriers": {"median_free_path_nm": 20, "median_speed_km_per_s": 1.6, "median_lifetime_ps": 11, "percent_of_heat_capacity_that_carries_half_the_heat": 0.45}, "frequency_below_which_heat_is_carried_cm-1": {"50%": 23, "90%": 134}, "percent_of_heat_by_frequency_cm-1": {"0 to 20": 41, "20 to 40": 27, "40 to 60": 7, "60 to 80": 7, "80 to 100": 4, "100 to 120": 3, "120 to 140": 3, "140 to 160": 2, "160 to 180": 3, "over 180": 3}, "percent_of_heat_by_branch": {"1": 27, "2": 26, "3": 15, "4": 2, "5": 2, "6": 3, "7 to 24": 26}, "modes_that_carry_the_most_heat": [{"branch": 3, "at": "q = (0, 0, 1/13)", "equivalent_wavevectors": 2, "frequency_cm-1": 18, "speed_km_per_s": 3.2, "lifetime_ps": 44, "percent_of_heat": 4.4}, {"branch": 2, "at": "q = (0, 1/7, 0)", "equivalent_wavevectors": 2, "frequency_cm-1": 10, "speed_km_per_s": 2.1, "lifetime_ps": 110, "percent_of_heat": 3.4}, {"branch": 1, "at": "q = (0, 0, 1/13)", "equivalent_wavevectors": 2, "frequency_cm-1": 11, "speed_km_per_s": 1.9, "lifetime_ps": 84, "percent_of_heat": 3.2}, {"branch": 2, "at": "q = (1/7, 0, 0)", "equivalent_wavevectors": 2, "frequency_cm-1": 10, "speed_km_per_s": 2.0, "lifetime_ps": 100, "percent_of_heat": 3.1}, {"branch": 1, "at": "q = (1/7, 1/7, 0)", "equivalent_wavevectors": 4, "frequency_cm-1": 14, "speed_km_per_s": 2.0, "lifetime_ps": 44, "percent_of_heat": 2.4}, {"branch": 2, "at": "q = (0, 0, 1/13)", "equivalent_wavevectors": 2, "frequency_cm-1": 12, "speed_km_per_s": 2.0, "lifetime_ps": 57, "percent_of_heat": 2.3}, {"branch": 2, "at": "q = (0, 1/7, 1/13)", "equivalent_wavevectors": 4, "frequency_cm-1": 14, "speed_km_per_s": 1.8, "lifetime_ps": 45, "percent_of_heat": 2.2}, {"branch": 3, "at": "q = (1/7, 0, 0)", "equivalent_wavevectors": 2, "frequency_cm-1": 19, "speed_km_per_s": 3.5, "lifetime_ps": 22, "percent_of_heat": 2.2}], "heat_capacity_weighted_anharmonic_linewidth_percent_of_frequency": 6.7, "cubic_forces_at_classical_thermal_displacements_percent_of_harmonic": 23, "four_phonon_percent_of_heat_carrying_phonons_scattering": 17, "tunnelling_percent_of_conductivity": 25}, "structure": {"cell": {"a": 9.727, "b": 10.187, "c": 4.517, "beta": 90.65}, "sites": [["Ag", "4b", 0, 0.2469, 0], ["Y", "2a", 0.2513, 0, 0.184], ["Y", "2a", 0.7235, 0, 0.7722], ["Te", "2a", 0.9422, 0, 0.2703], ["Te", "4b", 0.2483, 0.2047, 0.6934], ["Se", "2a", 0.5408, 0, 0.2542]], "relaxed_in": "r²SCAN+rVV10", "starting_structure": "a calculated one from the Open Quantum Materials Database"}, "ground_state": {"method": "r²SCAN+rVV10", "program": "dft", "energy_above_hull_meV_per_atom": 26, "magnetic_order": "none"}, "notes_on_the_results": {"notes": ["The conductivity would be 17% higher without four-phonon scattering, and unchanged in the relaxation-time approximation.", "Our own correction for the longest sound waves, which phono3py's mesh samples poorly, gives 12% of the conductivity.", "The grains' walls are taken to scatter every phonon. The conductivity in grains includes 0.20 W/(m K) of tunnelling, which was calculated again with the walls' scattering added to the modes' widths. The values by axis within one grain include tunnelling.", "Tunnelling isn't calculated again for the mean values without four-phonon scattering and with one isotope of each element, but is held at 0.20 W/(m K).", "By the fitted force constants, the lowest optical mode at Γ is 36 cm⁻¹, with 78% of its kinetic energy on Ag and 16% on Te (15% on Te2); and the lowest mode of the waves that double the cell, at q = (1, 0, 1/2), is 29 cm⁻¹, with 53% of its kinetic energy on Te (27% on Te1 and 26% on Te2), 36% on Ag and 10% on Y. Under 40 cm⁻¹ the fit can be off by tens of cm⁻¹, and can hide a weak instability. A mode can be low because its atoms are heavy, so these shares needn't show which atom is held most loosely.", "At 300 K its phonons are strongly damped. Heat then also shifts their frequencies, which is left out, and can change the value by a third or more.", "A separate calculation of its harmonic spectrum, by frozen waves, found no imaginary mode at its own wavevectors."]}, "run_times": {"this_property": ["Drawing of randomly displaced supercells: 1 s on 4 vCPUs (AMD EPYC).", "r²SCAN+rVV10 single point, 164 runs: from 6 s (40 atoms, 4 k-points) to 29 s (40 atoms, 12 k-points) on 16 vCPUs, summing to 33 min.", "r²SCAN+rVV10 single point, 18 runs (24 atoms): from 18 s to 22 s (both of those: 2×2×2 k-mesh) on 4 vCPUs (AMD EPYC), summing to 6.2 min.", "r²SCAN DFPT permittivity and Born charges with their ground state (8 atoms, 120 k-points, further k-points of its own for the field's response): 53 s on 16 vCPUs (AMD EPYC).", "phono3py and FourPhonon, phonon Boltzmann transport with three-phonon scattering and randomly sampled four-phonon processes, after a fit of force constants to given forces (8 atoms, 1,274 three-phonon q-points): 6.4 min on 16 vCPUs (AMD EPYC).", "Together these used 11 vCPU-hours."]}}